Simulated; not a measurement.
{"formula": "Cs2RhCl4F2", "space_group": "C2/m", "property": "relaxed structure and formation energy", "method": {"name": "r²SCAN+rVV10", "program": "dft"}, "notes": ["A learned potential took the relaxation's first steps, and DFT finished it. No distortion of lower symmetry was looked for, except any that an order of spins or orbitals brings, so the crystal may be unstable against one.", "The hull is built from a list of measured and predicted phases of these elements, in the same method. Most of those were relaxed by a learned potential and then loosely by DFT, which in a few left the potential's cell as it was.", "In our tests the cohesive energies of 22 transition metals missed by 0.4 eV per atom on average, and a compound carries its elements' errors in proportion.", "The formation energy is relative to bcc Cs, fcc Rh, Cl₂ molecules and F₂ molecules.", "Our list of phases has no other structure of this formula, so none was compared.", "Without a U, the gap in r²SCAN+rVV10 of a compound with moments on an open d shell can be several times too narrow.", "The calculation leaves out spin–orbit coupling, which is strong on Rh, and can change or remove the moments, and with them the order and any gap.", "r²SCAN+rVV10 can choose the wrong magnetic order, or give one to a crystal that really has none."], "caution": "Some of these results are doubtful; see the notes after them.", "structure": {"cell": {"a": 12.283, "b": 6.85, "c": 6.898, "beta": 124.08}, "sites": [["Cs", "4i", 0.2495, 0, 0.7224], ["Rh", "2a", 0, 0, 0], ["Cl", "8j", 0.0147, 0.2395, 0.7772], ["F", "4i", 0.188, 0, 0.2158]], "relaxed_in": "r²SCAN+rVV10", "before_relaxation": {"source": "a calculated one, made by putting other elements into a structure from the Materials Project or the Crystallography Open Database and relaxing it with the learned potential PET-OMat", "space_group": "I4/mmm", "cell": {"a": 7.138, "c": 10.564}, "sites": [["Cs", "4d", 0, 0.5, 0.25], ["Rh", "2a", 0, 0, 0], ["Cl", "8h", 0.2312, 0.2312, 0], ["F", "4e", 0, 0, 0.184]]}}, "values": {"formation_energy_eV_per_atom": -1.851, "energy_above_hull_meV_per_atom": 32, "cohesive_energy_eV_per_atom": 3.45, "band_gap_eV": 0.3, "gap_is_direct": false, "least_direct_gap_eV": 0.36, "density_g_per_cm3": 3.79, "volume_Å3_per_atom": 26.71, "magnetic_order": "ferromagnetic", "kind_of_order_is_decided_in_this_method": false, "net_moment_μB_per_formula_unit": 1.0, "dimensions_of_bonding": 3, "is_polar": false, "nearest_neighbours_Å": {"Rh–F": 1.92, "Rh–Cl": 2.32, "Cs–F": 3.13}, "neighbours": {"Cs": "4 F (1 at 3.13, 2 at 3.48 and 1 at 3.88 Å) and 8 Cl at 3.50 to 3.55 Å [distorted CsF₄Cl₈ cuboctahedron]", "Rh": "2 F at 1.92 Å (180° apart) and 4 Cl at 2.32 Å [RhF₂Cl₄ octahedron]", "Cl": "1 Rh at 2.32 Å and 4 Cs at 3.50 to 3.55 Å", "F": "1 Rh at 1.92 Å and 4 Cs (1 at 3.13, 2 at 3.48 and 1 at 3.88 Å)"}, "lowest_mixture_of_other_formulas": [{"formula": "Cs2RhCl6", "space_group": "Fm-3m", "share_of_atoms": 0.667, "formation_energy_eV_per_atom": -1.568, "structure_is_by_analogy": true}, {"formula": "Cs2RhF6", "space_group": "P-3m1", "share_of_atoms": 0.333, "formation_energy_eV_per_atom": -2.516, "structure_is_from": "the Materials Project"}], "energy_above_that_mixture_meV_per_atom": 32}, "notes_on_the_results": {"notes": ["The crystal's relaxation began in space group I4/mmm with 9 atoms in the primitive cell, and didn't keep that symmetry.", "The magnetic order is undecided, since the lowest states are too close to rank with confidence.", "The gap depends on the order: in r²SCAN+rVV10 and on the same k-points, another state, with opposed spins and no net moment, has a gap that is 0.09 eV wider.", "The band gap is indirect, from the zone-boundary point k = (0.5, 0.5, −0.5) to the zone-boundary point k = (0, 0, 0.5). Both edges of the gap belong to the minority spin. The least direct gap within one spin lies at the zone-boundary point k = (0, 0, 0.5). Here k is in the reciprocal axes of the conventional cell."], "on_the_method": {"known_error": "On compounds with a large volume per atom in our tests, it missed measured formation enthalpies by 0.06 eV per atom and volumes by 1.7% on average. Its competing phases and elements may have used any of our builds. Put on one zero, their energies agreed within 0.13 meV per atom in nine of ten, but about one magnetic run in fifty ended in another state."}}, "run_times": {"relaxation_and_ground_state": ["r²SCAN+rVV10 single point, 6 runs (spin-polarised): from 19 s (9 atoms, 75 k-points, light settings) to 47 s (9 atoms, 75 k-points) on 4 vCPUs (Intel Xeon), summing to 2.9 min.", "r²SCAN+rVV10 single point, 2 runs (9 atoms, spin-polarised): 13 s (256 k-points, light settings) and 21 s (400 k-points) on 16 vCPUs (Intel Xeon).", "r²SCAN+rVV10 relaxation (9 atoms, 200 k-points, spin-polarised, 7 steps): 1.8 min on 16 vCPUs (Intel Xeon).", "r²SCAN+rVV10 single point, 3 runs (9 atoms, 75 k-points, light settings): from 6 s to 16 s (spin-polarised) on 4 vCPUs (Intel Xeon), summing to 31 s.", "r²SCAN+rVV10 single point, 9 runs (spin-polarised): from 9 s (9 atoms, 6×6×6 k-mesh) to 94 s (36 atoms, 64 k-points, light settings) on 16 vCPUs, summing to 3.7 min.", "r²SCAN+rVV10 relaxation, 4 runs (spin-polarised): from 7 s (9 atoms, 75 k-points, 5 steps) to 38 s (18 atoms, 100 k-points, 5 steps) on 16 vCPUs (Intel Xeon), summing to 99 s.", "r²SCAN+rVV10 single point with band energies, 3 runs (9 atoms, 180 k-points, spin-polarised): from 17 s (bands at 67 k-points) to 21 s (bands at 10 k-points) on 16 vCPUs (Intel Xeon), summing to 57 s.", "Together these used 2.5 vCPU-hours."]}}